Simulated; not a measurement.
{"formula": "GeO2", "space_group": "P4_2/mnm", "property": "point defect", "of": {"defect": "interstitial H"}, "method": {"name": "r²SCAN supercell at one k-point, searched from several starting structures in PBEsol, corrected for its size, and set against HSE06's band edges, with the energies of the states that are stable or nearly so from a larger supercell of 234 atoms", "program": "VASP 6.6.1, with our DFT code for the band edges and the permittivity, and pydefect 0.10.1 for the correction", "known_error": "Hydrogen's levels were 0.07 eV from measured ones on average in eight semiconductors, though in wide gaps it came out deep where a shallow state is also seen; formation energies were 0.5 eV off for Schottky and Frenkel pairs, nearly all in halides, and a like calculation of neutral oxygen vacancies was 0.8 eV off; those tests had no larger supercell."}, "notes": ["Charges from +1 to −1 were calculated, in a supercell of 96 atoms whose images lie 10.5 Å apart. There, at one mean-value k-point, away from Γ, VASP relaxed ten defect structures with PBEsol, and then, with r²SCAN, the best at each charge that the defect held. A relaxation stops, often at its first step in the second functional, once it is predicted to gain under 4 meV more in the first or 8 meV in the second, and that gain is counted. One that runs out of steps may have up to 50 meV left. The size correction (after Kumagai and Oba) uses a static permittivity of 10.4 to 14.1 by axis.", "The remaining notes are on the crystal's structure and ground state.", "The gap in r²SCAN is typically 20 to 30% too narrow, by our tests."], "caution": "Some of these results are doubtful; see the notes after them.", "values": {"host_band_gap_eV": 3.73, "stable_charges": [1, 0], "transition_levels": [{"charges": "+1/0", "above_valence_band_eV": 3.71, "below_conduction_band_eV": 0.02, "kind": "shallow donor"}], "formation_energy_with_fermi_level_at_valence_band_top_eV": {"+1": -1.41, "0": 2.31}, "formation_energy_with_fermi_level_in_mid_gap_eV": 0.46, "growth_for_these_energies": {"favours_the_defect": "most", "chemical_potentials_from_elements_at_0_K_eV": {"H": -0.71}, "in_equilibrium_with": ["H₂ gas at 1000 K and 1 bar"]}}, "structure": {"cell": {"a": 4.411, "c": 2.87}, "sites": [["Ge", "2a", 0, 0, 0], ["O", "4f", 0.306, 0.306, 0]], "relaxed_in": "r²SCAN", "starting_structure": "a measured one from the Crystallography Open Database"}, "ground_state": {"method": "r²SCAN", "program": "our DFT code", "energy_above_hull_meV_per_atom": 0, "magnetic_order": "none"}, "notes_on_the_results": {"notes": ["Aligned by the mean electrostatic potential, HSE06's valence-band top lies 0.93 eV below r²SCAN's, and its conduction-band bottom 0.32 eV above r²SCAN's, whose gap is 2.48 eV with the supercell's settings. Unless it is said below, a deep level stays put while those edges move, so its depth changes by that edge's shift.", "With r²SCAN, VASP also relaxed the states that are stable or nearly so in a larger supercell, of 234 atoms whose images lie 13.5 Å apart, and corrected them likewise. That changed their energies by 0.00 eV at +1. The results include those changes, while the structures and any other state's energy are the first cell's. Counting from the valence-band top, the first cell alone gave (+1/0) shallow, about 0.022 eV from the conduction-band bottom by a hydrogen-like model.", "The level (+1/0) is shallow: no deeper state of its electron was found by a search that began in PBEsol, and a hydrogen-like model with a calculated band mass of 0.27 free-electron masses binds it by roughly 0.022 eV.", "At a charge of +1, it has 1 O at 1.01 Å.", "H₂ is taken as no richer than at 1000 K and 1 bar, and all else is at 0 K. Steam and hydrogen's other gaseous compounds are counted only as solids at 0 K, so in a crystal that hydrogen reduces easily the true formation energy is higher. With the Fermi level less than 1.41 eV above the valence-band top its energy is below zero, so it would form until it had pushed the Fermi level back.", "Only the nearest neighbours are listed, so longer bonds may be left out. HSE06 often makes so wide a gap too narrow, by a few tenths of an eV or, in the widest, by over 2 eV, so levels may lie further from one edge or both than is given, and one just inside the true gap may be missed. The edges' error also passes into the formation energies of charged states, and of those with a shallow or localised carrier."]}, "run_times": {"this_property": ["Our DFT code, r²SCAN single point (6 atoms, 160 k-points): 4 s on 4 vCPUs (AMD EPYC).", "Our DFT code, HSE06 single point (6 atoms, 200 k-points): 10 s on 16 vCPUs (AMD EPYC).", "Our DFT code, r²SCAN single point with band energies (6 atoms, 490 k-points, bands at 4 k-points): 6 s on 4 vCPUs (AMD EPYC).", "Our DFT code, r²SCAN DFPT Γ-point phonons, permittivity and Born charges with their ground state (6 atoms, 250 k-points, 250-point k-mesh for the density and further k-points of its own for the field's response): 24 s on 4 vCPUs (AMD EPYC).", "pydefect, finite-size charge corrections, 13 runs: 2 to 4 s each on 4 vCPUs (AMD EPYC), summing to 33 s.", "Its runs, timed or not, include those on the perfect crystal, and any on an element, but not those behind its hull of competing phases."]}}